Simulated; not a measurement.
{"formula": "PtCu6Zn2", "space_group": "C2/m", "property": "Bader charges", "method": {"name": "r²SCAN, with Bader's analysis of the density", "program": "our DFT code", "known_error": "In our tests on over 100 crystals, our DFT code's and VASP's mean charges of an element differed by 0.01 e in the median, and by about 0.3 e at most, in perchlorates, where our DFT code's match a calculation with all the electrons."}, "notes": ["Sites are numbered by element in the order of the structure's list, and are given only where an element's atoms differ by 0.05 e or more.", "A Bader charge is not an oxidation state: in a salt it's usually smaller, and in an alloy it also counts how the atoms share the space.", "Our own script averages the atoms' charges, and gives any maximum of the density on a bond between two like atoms of a non-metal or metalloid to those atoms.", "Electrons between the atoms, as in an electride, count as an atom's unless the density has a maximum there.", "The values leave out spin–orbit coupling."], "values": {"mean_charges_e": {"Pt": -0.86, "Cu": 0.02, "Zn": 0.38}, "charges_of_unlike_sites_e": {"Cu1": 0.01, "Cu2": -0.06, "Cu3": 0.11}, "mean_basin_volumes_Å3": {"Pt": 18.4, "Cu": 11.7, "Zn": 11.2}}, "structure": {"cell": {"a": 8.213, "b": 3.693, "c": 7.758, "beta": 109.16}, "sites": [["Pt", "2a", 0, 0, 0], ["Cu", "4i", 0.0021, 0, 0.3418], ["Cu", "4i", 0.3345, 0, 0.4468], ["Cu", "4i", 0.336, 0, 0.1198], ["Zn", "4i", 0.3284, 0, 0.773]], "relaxed_in": "r²SCAN", "starting_structure": "a calculated one from the Alexandria database"}, "ground_state": {"method": "r²SCAN", "program": "our DFT code", "energy_above_hull_meV_per_atom": 27, "magnetic_order": "none"}, "run_times": {"this_property": ["Our DFT code, r²SCAN single point with Bader charges (9 atoms, 882 k-points): 22 s on 16 vCPUs (AMD EPYC)."]}}